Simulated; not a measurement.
{"formula": "Sc3Zr3RuTe2", "space_group": "P-62m", "property": "orbital make-up of the electronic states", "method": {"name": "r²SCAN, with Löwdin's projections of the states", "program": "our DFT code", "known_error": "In our tests on 61 crystals, our DFT code and VASP agreed within 0.05 eV on a centre and 1 point on a share nine times in ten, but another choice of orbitals often changes a share by 10 to 60% of itself, and typically moves a centre by 0.1 eV, or by 0.3 for an early metal's d and 0.7 for a metal's p."}, "notes": ["Our DFT code projects the states on free atoms' orbitals, made orthogonal by Löwdin's method, and our own script averages over energy, so counts and shares are approximate.", "A shell's centre is the mean energy of the middle 80% of its filled states, over all its element's atoms, and its marks are the means around their 10% and 90% points. Its count includes its share of the bonds, so a formally empty shell has one too.", "Energies are from the Fermi level, and states are counted down to −12 eV, or −17 for Sc 3d, Zr 4d, Te 5s and Te 5p. A shell may have gaps between its marks, so its centre is a mean and needn't be a level. Weight in a distant band can pull a mark far out, and the centre too.", "Densities of states are of both spins, and are converged to about 5%, except beside narrow peaks and in dips. Those at the Fermi level are averaged over about 0.1 eV, so beside a steep edge they take in its tail.", "The rest of the states lies in shells that aren't named, such as most elements' outer s, or in no orbital, as between the atoms. Most metals' empty p shells aren't projected on, so their neighbours' counts and shares take in part of that weight.", "The d shell of Sc is wide enough to take in part of the neighbours' states, so its weight in the filled states and at the Fermi level can be too high.", "These states are calculated without spin–orbit coupling, which would split Te 5p."], "structure": {"cell": {"a": 7.881, "c": 3.685}, "sites": [["Sc", "3f", 0.3978, 0, 0], ["Zr", "3g", 0.7553, 0, 0.5], ["Ru", "1a", 0, 0, 0], ["Te", "2d", "1/3", "2/3", 0.5]], "relaxed_in": "r²SCAN", "starting_structure": "a calculated one from the Open Quantum Materials Database"}, "values": {"filled_shells": {"Sc 3d": {"electrons_per_atom": 1.9, "centre_eV": -1.53, "lower_mark_eV": -5.3, "upper_mark_eV": -0.2}, "Zr 4d": {"electrons_per_atom": 3.1, "centre_eV": -1.7, "lower_mark_eV": -4.3, "upper_mark_eV": -0.2}, "Ru 4d": {"electrons_per_atom": 7.3, "centre_eV": -2.65, "lower_mark_eV": -3.3, "upper_mark_eV": -1.3}, "Te 5s": {"electrons_per_atom": 1.7, "centre_eV": -12.73, "lower_mark_eV": -13.2, "upper_mark_eV": -10.8}, "Te 5p": {"electrons_per_atom": 4.4, "centre_eV": -4.6, "lower_mark_eV": -5.8, "upper_mark_eV": -2.3}}, "states_at_the_fermi_level_per_eV_per_atom": 0.89, "mean_states_per_eV_per_atom_in_ranges_from_the_fermi_level": {"−1.5 to 0 eV": 0.88, "−0.3 to 0 eV": 1.34, "0 to 0.3 eV": 0.69, "0 to 1.5 eV": 0.78}, "shares_at_the_fermi_level_percent": {"Zr 4d": 45, "Sc 3d": 33, "Ru 4d": 8, "Te 5p": 2, "the rest": 12}, "states_at_the_fermi_level_per_eV_per_atom_of_its_element": {"Sc 3d": 0.87, "Zr 4d": 1.21, "Ru 4d": 0.61, "Te 5s": 0.006, "Te 5p": 0.074}}, "ground_state": {"method": "r²SCAN", "program": "our DFT code", "energy_above_hull_meV_per_atom": 38, "magnetic_order": "none"}, "notes_on_the_results": {"notes": ["Within 1.5 eV of the Fermi level the density of states, per eV and atom and averaged over about 0.1 eV, is highest (1.48) at −0.20 eV. It stays above half of that from −1.13 to +0.08 eV. Within 1.5 eV of the Fermi level it is lowest (0.40) at the lower end of that range."]}, "run_times": {"this_property": ["Our DFT code, r²SCAN single point with density of states (9 atoms, 250 k-points, 1,800-point k-mesh for the density of states): 26 s on 16 vCPUs (AMD EPYC)."]}}